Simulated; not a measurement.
{"formula": "YCd4O(BO3)3", "space_group": "Cm", "property": "relaxed structure and ground state", "method": {"name": "PBE", "program": "VASP 6.6.1", "in_general": "The crystal is relaxed with density functional theory in VASP, a plane-wave PAW code, using PBE, a GGA functional, with spin. DFT starts from a learned potential's guess (PET-MAD or PET-OMat) where that lies near the starting structure, and from the starting structure too where the guess goes far. A few collinear magnetic orders are tried wherever a moment survives, and the relaxation keeps the starting symmetry unless such an order lowers it. All this is at 0 K, for perfectly ordered crystals, without zero-point energy, spin–orbit coupling, a Hubbard U or long-range dispersion forces. VASP gives the energies, forces and stresses, and our own optimiser moves the atoms and the cell, with the stress corrected for the finite cutoff."}, "structure": {"cell": {"a": 8.007, "b": 15.917, "c": 3.531, "beta": 100.16}, "sites": [["Y", "2a", 0.0024, 0, -0.0003], ["Cd", "4b", 0.1416, 0.3882, 0.3335], ["Cd", "4b", 0.2616, 0.1834, 0.635], ["B", "2a", 0.3693, 0, 0.7054], ["B", "4b", 0.4501, 0.3033, 0.0857], ["O", "2a", 0.1951, 0, 0.5899], ["O", "2a", 0.8266, 0, 0.4258], ["O", "4b", 0.0852, 0.1415, 0.0733], ["O", "4b", 0.2892, 0.323, 0.8897], ["O", "4b", 0.4554, 0.0759, 0.7629], ["O", "4b", 0.4746, 0.2316, 0.3063]], "relaxed_in": "PBE", "starting_structure": "a measured one from the Crystallography Open Database", "before_relaxation": {"space_group": "Cm", "cell": {"a": 7.963, "b": 15.793, "c": 3.471, "beta": 100.09}, "sites": [["Y", "2a", 0, 0, 0], ["Cd", "4b", 0.1462, 0.388, 0.3361], ["Cd", "4b", 0.2625, 0.1785, 0.6401], ["B", "2a", 0.374, 0, 0.7052], ["B", "4b", 0.449, 0.302, 0.0752], ["O", "2a", 0.2026, 0, 0.5902], ["O", "2a", 0.8226, 0, 0.4242], ["O", "4b", 0.0844, 0.1422, 0.0782], ["O", "4b", 0.2881, 0.3209, 0.8862], ["O", "4b", 0.4615, 0.0763, 0.7642], ["O", "4b", 0.4723, 0.2302, 0.3012]]}}, "values": {"volume_Å3_per_atom": 12.3, "density_g_per_cm3": 5.48, "formation_energy_eV_per_atom": -2.015, "band_gap_eV": 2.0, "least_direct_gap_eV": 2.1, "magnetic_order": "none"}, "measured": ["Measured at an unlisted temperature: a = 7.963 Å, b = 15.793 Å, c = 3.471 Å and β = 100.09° (Zou et al., Journal of Materials Chemistry, 2012; COD 7208620). The relaxed volume is 3.1% larger. In the measured cell, the relaxed fractional coordinates put every atom within 0.08 Å of its measured place."], "notes_on_the_results": {"notes": ["Relaxed YCd₄O(BO₃)₃: space group Cm, 18 atoms in the primitive cell, 12.30 Å³ per atom, 5.48 g/cm³", "Neighbours: Y has 6 O at 2.23 to 2.36 Å [YO₆ octahedron, angles 77 to 104°]. Cd1 has 6 O at 2.30 to 2.38 Å [CdO₆ octahedron, angles 79 to 103°]. Cd2 has 7 O (5 at 2.30 to 2.39 and 2 at 2.74 to 2.77 Å) [1 more O at 2.97 Å]. B1 and B2 have 3 O at 1.38 to 1.40 Å. O1 has 1 B at 1.38 Å and 2 Y at 2.29 and 2.36 Å. O2 has 2 Y at 2.23 and 2.25 Å and 2 Cd at 2.30 Å. O3 has 1 B at 1.40 Å, 2 Cd at 2.32 and 2.37 Å and 1 Y at 2.35 Å. O4 and O5 have 1 B at 1.39 Å and 3 Cd at 2.30 to 2.39 Å. O6 has 1 B at 1.38 Å and 4 Cd (2 at 2.32 to 2.35 and 2 at 2.74 to 2.77 Å). The shortest Cd–B distance is 2.76 Å, Cd–Cd 3.51 Å, Y–Y 3.53 Å and Y–Cd 3.76 Å.", "Formation energy: −2.015 eV per atom, from hcp Y (space group P6_3/mmc), hcp Cd (space group P6_3/mmc), α-rhombohedral B (space group R-3m) and O₂ molecules.", "Magnetism: no moments survive from a start with parallel spins.", "Band gap (PBE): 2.00 eV, indirect, from the zone-boundary point k = (0, 1, 0) to Γ. The least direct gap is 2.10 eV, at Γ. Here k is in the reciprocal axes of the conventional cell."]}, "run_times": {"this_calculation": ["VASP, PBE single point, 2 runs (18 atoms): 41 s (24 k-points, spin-polarised, light settings) and 69 s (84 k-points) on 32 vCPUs (AMD EPYC).", "The learned potential PET-OMat, finite-difference Hessian to precondition DFT's relaxation (18 atoms): 11 s on 4 vCPUs (Intel Xeon).", "VASP, PBE relaxation (18 atoms, 24 k-points, 3 steps): 92 s on 32 vCPUs (AMD EPYC).", "VASP, PBE single point with band energies (18 atoms, 48 k-points, bands at 132 k-points): 2.7 min on 32 vCPUs (AMD EPYC).", "Together these used 3.2 vCPU-hours."]}}